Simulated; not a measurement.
{"formula": "Rb2TlVSe4", "space_group": "I-42m", "property": "electric field gradients and quadrupole couplings", "method": {"name": "r²SCAN+rVV10", "program": "dft", "known_error": "In our tests on 74 crystals, 83 quadrupole couplings of various elements lay typically 10% from the measured ones, and within 25% four times in five, though small ones can be far off."}, "notes": ["The gradients are for atoms at rest. Vzz is the tensor's principal value of largest size. A coupling is the size of eQVzz/h, for the isotope's tabulated quadrupole moment Q (Stone, IAEA, INDC(NDS)-0833, 2021).", "Spin–orbit coupling is left out, which can move the gradients at and beside Tl. In our tests it moved some heavy elements' by next to nothing, and Bi's in Bi₂Se₃ by over half.", "We haven't compared a gradient at Tl with measurement, so the known error doesn't cover it.", "The remaining notes are on the crystal's structure and ground state.", "The gap in r²SCAN+rVV10 is typically 20 to 30% too narrow, by our tests."], "structure": {"cell": {"a": 8.121, "c": 7.676}, "sites": [["Rb", "4c", 0, 0.5, 0], ["Tl", "2a", 0, 0, 0], ["V", "2b", 0, 0, 0.5], ["Se", "8i", 0.1582, 0.1582, 0.3187]], "relaxed_in": "r²SCAN+rVV10", "starting_structure": "a calculated one from the Open Quantum Materials Database"}, "values": {"sites": {"Rb": {"Vzz_1e21_V_per_m2": -6.11, "asymmetry": 0.48, "isotope": "87Rb", "quadrupole_coupling_size_MHz": 19.7, "highest_NQR_line_MHz": 10.2}, "Tl": {"Vzz_1e21_V_per_m2": -13.6, "asymmetry": 0.0}, "V": {"Vzz_1e21_V_per_m2": -3.07, "asymmetry": 0.0, "Vzz_axis": "along c", "isotope": "51V", "quadrupole_coupling_size_MHz": 3.87, "highest_NQR_line_MHz": 0.828}, "Se": {"Vzz_1e21_V_per_m2": 7.57, "asymmetry": 0.49}}}, "ground_state": {"method": "r²SCAN+rVV10", "program": "dft", "energy_above_hull_meV_per_atom": 26, "magnetic_order": "none"}, "notes_on_the_results": {"notes": ["By Löwdin's projections, V's d orbitals hold 3.73 electrons, and dxy + dx²−y² − (dxz + dyz)/2 − dz² is −0.10, with z along the axis of Vzz. These counts move charge from anions to cations, so they compare only between sites with like neighbours, and to about 0.03 electron. A positive imbalance makes Vzz more positive, but uneven p orbitals, which aren't counted, often outweigh it."]}, "run_times": {"this_property": ["r²SCAN+rVV10 single point with electric field gradients (8 atoms, 192 k-points): 48 s on 4 vCPUs (Intel Xeon).", "r²SCAN+rVV10 single point (8 atoms, 192 k-points): 84 s on 4 vCPUs (Intel Xeon).", "Together these used 8.8 vCPU-minutes."]}}